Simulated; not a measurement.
{"formula": "Ba2GaSe4", "space_group": "P2_1/c", "property": "the band gap in LAK, TASK, mTASK or HLE17, semilocal stand-ins for a hybrid", "method": {"name": "a meta-GGA made for gaps, starting from the crystal as relaxed in r²SCAN+rVV10", "program": "VASP 6.6.1", "settings": {"functional": "LAK"}, "run_in": "LAK", "in_general": "Each meta-GGA is self-consistent on the ground state's structure and magnetic order, without spin–orbit coupling. Against measured gaps, our mean signed errors for s–p semiconductors and for insulators over 4.5 eV were: TASK +0.1 and −0.5 eV, mTASK +0.4 and +0.5, LAK −0.2 and −2.4, HLE17 −0.3 and −1.7, and r²SCAN −0.6 and −2.5. All were low for oxides with empty d shells, and TASK averaged −0.7 in oxides and fluorides. VASP gives the levels, and our own scripts find the band edges. Any check in GPAW calls Libxc through a wrapper of our own for LAK and HLE17, and makes some of its PAW files afresh."}, "structure": {"cell": {"a": 13.229, "b": 6.438, "c": 20.62, "beta": 104.36}, "sites": [["Ba", "4e", 0.0264, 0.2316, 0.1873], ["Ba", "4e", 0.1188, 0.2373, 0.4621], ["Ba", "4e", 0.3534, 0.7437, 0.451], ["Ba", "4e", 0.3929, 0.2353, 0.2839], ["Ga", "4e", 0.1964, 0.6826, 0.6], ["Ga", "4e", 0.3858, 0.1767, 0.5982], ["Se", "4e", 0.0809, 0.7264, 0.1653], ["Se", "4e", 0.1092, 0.7355, 0.4823], ["Se", "4e", 0.1868, 0.049, 0.3255], ["Se", "4e", 0.1879, 0.0795, 0.8248], ["Se", "4e", 0.2289, 0.1893, 0.1261], ["Se", "4e", 0.3727, 0.6953, 0.1161], ["Se", "4e", 0.3844, 0.2461, 0.4852], ["Se", "4e", 0.4571, 0.7354, 0.3214]], "relaxed_in": "r²SCAN+rVV10", "starting_structure": "a calculated one from the Materials Project"}, "values": {"band_gap_in_LAK_in_eV": 1.53, "excess_of_the_least_direct_gap_over_the_band_gap_in_LAK_in_eV": 0}, "notes_on_the_results": {"notes": ["Band gap in LAK, by VASP, on the structure that r²SCAN+rVV10 gave: 1.53 eV, direct, at the zone-boundary point k = (0, 0.5, 0). Here k is in the reciprocal axes of the conventional cell.", "Band gap in r²SCAN+rVV10 itself, by our DFT code in the ground state: 1.29 eV, direct, at the zone-boundary point k = (0, 0.5, 0)."]}, "run_times": {"this_calculation": ["VASP, LAK ground state and band-edge search (56 atoms, 8 k-points): 2.0 h on 60 vCPUs (AMD EPYC)."]}}